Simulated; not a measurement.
{"formula": "La3Ni2Sn7", "space_group": "Cmmm", "property": "electric field gradients and quadrupole couplings", "method": {"name": "r²SCAN", "program": "our DFT code", "known_error": "In our tests on 74 crystals, 83 quadrupole couplings of various elements lay typically 10% from the measured ones, and within 25% four times in five, though small ones can be far off."}, "notes": ["The gradients are for atoms at rest. Vzz is the tensor's principal value of largest size. A coupling is the size of eQVzz/h, for the isotope's tabulated quadrupole moment Q (Stone, IAEA, INDC(NDS)-0833, 2021). A site's number counts its element's sites in the structure's order.", "Spin–orbit coupling is left out, which can move the gradients at and beside Sn. In our tests it moved some heavy elements' by next to nothing, and Bi's in Bi₂Se₃ by over half.", "The gradient at Ni is less sure than the known error says. In our repeats of gradients over 0.3 × 10²¹ V/m² that passed our other checks, our DFT code's and VASP's sizes differed by over a quarter at 17 of 48 sites of Ni and 12 of 44 of Ir, against 4% of all others."], "caution": "Some of these results are doubtful; see the notes after them.", "values": {"sites": {"La1": {"Vzz_1e21_V_per_m2": 1.79, "asymmetry": 0.04, "Vzz_axis": "along b", "isotope": "139La", "quadrupole_coupling_size_MHz": 8.91, "highest_NQR_line_MHz": 1.91}, "La2": {"Vzz_1e21_V_per_m2": 3.45, "asymmetry": 0.95, "Vzz_axis": "along b", "isotope": "139La", "quadrupole_coupling_size_MHz": 17.2, "highest_NQR_line_MHz": 3.33}, "Ni": {"Vzz_1e21_V_per_m2": -2.2, "asymmetry": 0.25, "isotope": "61Ni", "quadrupole_coupling_size_MHz": 8.64, "highest_NQR_line_MHz": 4.36}, "Sn1": {"Vzz_1e21_V_per_m2": 32.0, "asymmetry": 0.04}, "Sn2": {"Vzz_1e21_V_per_m2": -12.4, "asymmetry": 0.83}, "Sn3": {"Vzz_1e21_V_per_m2": -11.5, "asymmetry": 0.98}, "Sn4": {"Vzz_1e21_V_per_m2": 10.9, "asymmetry": 0.25}}}, "structure": {"cell": {"a": 4.576, "b": 28.696, "c": 4.56}, "sites": [["La", "2a", 0, 0, 0], ["La", "4i", 0, 0.1801, 0], ["Ni", "4j", 0, 0.3657, 0.5], ["Sn", "2c", 0.5, 0, 0.5], ["Sn", "4i", 0, 0.4098, 0], ["Sn", "4j", 0, 0.0908, 0.5], ["Sn", "4j", 0, 0.2797, 0.5]], "relaxed_in": "r²SCAN", "starting_structure": "a calculated one from the Alexandria database"}, "ground_state": {"method": "r²SCAN", "program": "our DFT code", "energy_above_hull_meV_per_atom": 54, "magnetic_order": "none"}, "notes_on_the_results": {"notes": ["At Ni, Sn1, Sn2, Sn3 and Sn4, a coarser mesh of k-points may change the gradient by up to a quarter, or by 0.04 × 10²¹ V/m² where it is small.", "Where the asymmetry is near 1, Vzz's sign and axis say little.", "The remaining notes are on the crystal's structure and ground state.", "The crystal lies 54 meV per atom above another structure of this formula, one from the Materials Project in space group Cmmm too but with its atoms arranged differently."]}, "run_times": {"this_property": ["Our DFT code, r²SCAN single point with electric field gradients (12 atoms, 630 k-points): 15 s on 16 vCPUs (AMD EPYC).", "Our DFT code, r²SCAN single point with electric field gradients (12 atoms, 288 k-points): 85 s on 4 vCPUs (Intel Xeon).", "Together these used 9.7 vCPU-minutes."]}}